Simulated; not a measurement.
{"formula": "NdB3O6", "space_group": "C2/c", "property": "point defect", "of": {"defect": "Cl on O's site", "site": ["O", "8f", 0.2006, 0.4121, 0.5009]}, "method": {"name": "HSE06 supercell at one k-point, with the atoms held where r²SCAN left them after a search in PBEsol, and corrected for its size", "program": "VASP 6.6.1, with our DFT code for the band gap and the permittivities, and pydefect 0.10.1 for the correction"}, "notes": ["Only the nearest neighbours are listed, so longer bonds may be left out.", "The remaining notes are on the crystal's structure and ground state.", "A real form can lie above another if it is made at high pressure or temperature. DFT can also misrank two forms, as r²SCAN puts rutile above anatase, and hcp Co above bcc.", "Nd is calculated as trivalent, with its 4f electrons held in the core, so their moment and levels are left out. Its PAW file is pslibrary's, regenerated with an added f projector that was set by agreement with VASP.", "The gap in r²SCAN is usually too narrow, but the 4f levels that are left out, above all Pr's and Tb's, can really lie inside a wide gap, and make the real one narrower still."], "caution": "Some of these results are doubtful; see the notes after them.", "values": {"host_band_gap_eV": 7.38, "stable_charges": [1, -1], "transition_levels": [{"charges": "+1/-1", "above_valence_band_eV": 4.92, "below_conduction_band_eV": 2.47}]}, "structure": {"cell": {"a": 9.8, "b": 8.102, "c": 6.37, "beta": 126.56}, "sites": [["Nd", "4e", 0, 0.1984, 0.25], ["B", "4e", 0, 0.7791, 0.25], ["B", "8f", 0.2254, 0.433, 0.0839], ["O", "8f", 0.1022, 0.3123, 0.9926], ["O", "8f", 0.1056, 0.1118, 0.712], ["O", "8f", 0.2006, 0.4121, 0.5009]], "relaxed_in": "r²SCAN", "starting_structure": "a measured one from the Crystallography Open Database"}, "ground_state": {"method": "r²SCAN", "program": "our DFT code", "energy_above_hull_meV_per_atom": 11, "magnetic_order_without_4f_moments": "none"}, "notes_on_the_results": {"notes": ["Charges from +1 to −1 were calculated, in a supercell of 80 atoms whose images lie 9.8 Å apart. There, at one mean-value k-point, away from Γ, VASP relaxed 13 defect structures with PBEsol, and then, with r²SCAN, the best at each charge that the defect held. A relaxation stops, often at its first step in the second functional, once it is predicted to gain under 4 meV more in the first or 8 meV in the second, and that gain is counted. One that runs out of steps may have up to 50 meV left. The size correction (after Kumagai and Oba) uses a static permittivity of 7.7 to 8.6 by axis. Of three sites it is on the one that is lowest at a charge of +1, by 1.50 and 1.74 eV in PBEsol. Its other charges were started only there, and on another site its levels may differ.", "VASP then ran HSE06 on three of the defect's structures and on the perfect cell, with the atoms held. Those are the states that were stable in r²SCAN or might become so, and the hybrid hasn't tested any other charge. The valence-band top is the perfect cell's highest level, moved by r²SCAN's step from its k-point to the true top, and the gap of 7.4 eV is HSE06's by our DFT code. The 4f electrons of Nd are held in the core, so any band edge, level or trapping that they would bring is left out.", "As the Fermi level rises through the gap, the defect's charge goes from +1 to −1. (+1/−1) lies 4.92 eV above the valence-band top and 2.47 eV below the conduction-band bottom. It takes more than one electron at once (negative U), and there the charge 0 lies 0.77 eV higher.", "Counting from the valence-band top, the study from r²SCAN's energies, in the same gap, has (+1/−1) at 4.98 eV.", "At a charge of +1, it has 2 B at 1.94 to 2.76 Å and 2 Nd at 2.65 to 2.80 Å, where O had 2 B at 1.33 to 2.81 Å and 2 Nd at 2.38 to 2.53 Å, and one B atom has moved 0.9 Å away from the defect's site. At a charge of −1, it has 2 Nd at 2.57 to 2.73 Å, 6 O at 2.62 to 3.10 Å and 1 B at 2.86 Å, where O had 2 B at 1.33 to 2.81 Å, 6 O at 2.33 to 3.10 Å and 2 Nd at 2.38 to 2.53 Å (of which 1 B is now 3.16 Å away), and one B atom has moved 2.0 Å away from the defect's site.", "At a charge of +1, HSE06 leaves a force of 0.9 eV/Å, net of any in the perfect cell, on an atom, so that state might gain up to some tenths of an eV by relaxing.", "HSE06 often makes so wide a gap too narrow, by a few tenths of an eV or, in the widest, by over 2 eV, so levels may lie further from one edge or both than is given, and one just inside the true gap may be missed.", "The remaining notes are on the crystal's structure and ground state.", "The crystal lies 11 meV per atom above another structure of this formula, one from the Materials Project in space group Pnma."], "on_the_method": {"known_error": "Twenty donors' levels were 0.13 eV from measured ones on average, but the eight deeper than 0.1 eV were 0.3 off and the worst 1.2."}}, "run_times": {"this_property": ["Our DFT code, r²SCAN single point (20 atoms, 48 k-points): 6 s on 4 vCPUs (AMD EPYC).", "Our DFT code, HSE06 single point with band energies (20 atoms, 3×3×3 k-mesh, bands at 5 k-points): 58 s on 16 vCPUs (AMD EPYC).", "Our DFT code, r²SCAN single point with band energies (20 atoms, 100 k-points, bands at 4 k-points): 16 s on 4 vCPUs (AMD EPYC).", "Our DFT code, r²SCAN DFPT Γ-point phonons, permittivity and Born charges with their ground state (20 atoms, 48 k-points): 4.6 min on 16 vCPUs (AMD EPYC).", "pydefect, finite-size charge corrections, 14 runs: 2 to 3 s each on 4 vCPUs, summing to 34 s.", "Its runs, timed or not, include those on the perfect crystal, and the semilocal search for the defect's structures."]}}